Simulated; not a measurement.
{"formula": "TaPd6Au5", "space_group": "Cmmm", "property": "optical response and colour of a metal", "method": {"name": "r²SCAN", "program": "dft", "known_error": "In our tests on 21 metals, its reflectance near 633 nm missed the measured one by 4 percentage points in the median, but by 19 to 28 in copper, TiN and AuAl₂, and in an earlier test by 38 in VN."}, "notes": ["The spectrum is that of independent particles, without local fields or spin–orbit coupling. The free electrons' damping isn't calculated, but taken as 0.1 eV. The transitions between bands are smeared by 0.1 eV, and their lifetimes, which would smooth peaks and dips, are left out.", "A reflectance is a flat surface's at normal incidence, and the colour is that of its mirror reflection in daylight. They and ε are means over polarisations. The film is free-standing and has that mean ε, and the sunlight is AM1.5G. The sphere is far smaller than the wavelength, and a value for a range is a mean over photon energy.", "r²SCAN puts the filled d bands of Au too high, so any transitions from them begin too low, in a true metal by some tenths of an eV.", "The lowest plasmon is taken as the first energy at which ε₁ rises through zero with an ε₂ under 2, or under 5 if that zero is sharp. The strongest peak of energy loss can lie far higher. Over 8 eV ε₁ often grazes zero, so the plasmon can be many eV wide, and another zero could have counted. Its energy hasn't been tested against measurement."], "values": {"unscreened_plasma_energy_of_free_electrons_eV": 4.22, "least_unscreened_plasma_energy_over_polarisations_eV": 3.89, "polarisation_of_plasmon_and_onset": "along a", "lowest_plasmon_eV": 22.6, "interband_onset_eV": null, "reflectance_percent": {"450 nm": 60, "550 nm": 65, "633 nm": 62, "650 nm": 62}, "permittivity_at_633_nm": {"ε1": -2.0, "ε2": 32}, "interband_ε2": {"0.5 eV": 77, "0.75 eV": 45, "1 eV": 34, "1.25 eV": 35, "1.5 eV": 38, "2 eV": 32, "3 eV": 15, "5 eV": 5.6}, "plasmonic_quality_−ε1/ε2_at_633_nm": 0.06, "colour_CIELAB": {"L*": 84, "a*": -2, "b*": 3, "C*": 4}, "sunlight_absorbed_by_an_opaque_piece_percent": 37, "daylight_through_a_10_nm_film_percent": 15, "width_of_hyperbolic_range_eV": 0.0, "absorption_of_a_small_sphere_in_water_um2_per_um3": {"400 to 700 nm": 12, "700 to 1350 nm": 3.9}, "mean_interband_ε2_from_800_to_2500_nm": 42}, "structure": {"cell": {"a": 4.064, "b": 12.215, "c": 7.768}, "sites": [["Ta", "2a", 0, 0, 0], ["Pd", "4l", 0, 0.5, 0.2365], ["Pd", "8n", 0, 0.1616, 0.2437], ["Au", "2d", 0, 0, 0.5], ["Au", "4i", 0, 0.334, 0], ["Au", "4j", 0, 0.3338, 0.5]], "relaxed_in": "r²SCAN", "starting_structure": "a calculated one from the Alexandria database"}, "ground_state": {"method": "r²SCAN", "program": "dft", "energy_above_hull_meV_per_atom": 0, "magnetic_order": "none"}, "notes_on_the_results": {"notes": ["The free electrons' plasma energy is 4.22 eV (4.8 along a, 3.9 along b and 3.9 along c). The plasmon is given for light polarised along a, where the crystal conducts best. That polarisation's ε₁ first rises through zero at 0.89 eV, but with an ε₂ of 26 that is too damped to count as a plasmon. The lowest zero that is sharp, or has little loss, is the plasmon at 22.60 eV.", "For light polarised along a, the ε₂ of the transitions between bands is already over 1 at 0.3 eV, the lowest energy that is looked at, so no onset is given. A clear window, in which it stays under 1 just above the plasmon, is looked for only where the plasmon lies under 5 eV.", "At 633 nm, by axis, ε is −5.6 + 33i along a, −2.7 + 31i along b and 2.2 + 33i along c. Depending on the polarisation, it reflects 64% along a, 62% along b and 60% along c, a contrast of 4 points.", "The absorption of a small sphere of it in water has no strong, clear peak between 0.5 and 5 eV, but rises to 90 μm² per μm³ by 5 eV. The sphere's plasmon needs ε₁ near −3.5 and a small ε₂.", "From 1.33 eV to 2.01 eV, ε₁ is negative for one polarisation and positive for another, and that is the widest of several such stretches. But to count as hyperbolic it has to be larger in size than ε₂ in both, and no such range is 0.05 eV wide. Within that stretch it comes nearest at 1.88 eV, where ε is −3.5 + 35i along a, −2.8 + 31i along b and 3.2 + 31i along c."]}, "run_times": {"this_property": ["r²SCAN single point with independent-particle optics (12 atoms, 324 k-points, 203 bands, k·p interpolation between the k-points): 4.1 min on 4 vCPUs (AMD EPYC)."]}}